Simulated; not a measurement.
{"formula": "HoRh", "space_group": "Pm-3m", "property": "relaxed structure and ground state", "method": {"name": "r²SCAN+D4", "program": "our DFT code", "in_general": "The crystal is relaxed with density functional theory in our DFT code, a plane-wave PAW code, using r²SCAN+D4, with spin. That is r²SCAN, a meta-GGA functional, with the D4 correction for dispersion forces. DFT starts from a learned potential's guess (PET-MAD or PET-OMat) where that lies near the starting structure, and from the starting structure too where the guess goes far. A few collinear magnetic orders are tried wherever a moment survives, and the relaxation keeps the starting symmetry unless such an order lowers it. All this is at 0 K, for perfectly ordered crystals, without zero-point energy, spin–orbit coupling or a Hubbard U. D4 adds an attraction between pairs of atoms, whose strength goes by their elements, their numbers of neighbours and their estimated charges, and a term for triples. For many elements the pairs' strength can change abruptly with the number of neighbours, which put steps of up to 40 meV per atom in the energies of their measured crystals as we scaled the cells. Such steps turned up with Be, Na, Mg, K, Ca, Cr, Mn, Fe, Co, Ni, Rb, Sr, Tc, Ru, Pd, In, Sn, Cs, Ba, Eu, Re, Os, Tl and Pb, though seldom with some of them. Smaller ones, of up to about 7 meV per atom, also turned up with some of the other elements, most often Mo and W.", "caveats": ["Holding 4f in the core leaves false steps in formation energy. Beyond La's own error against measurement, our sesquioxides in plain r²SCAN are bound too weakly by 0.4 eV for each Pr, 0.25 for Nd and 0.1 for Sm, and too strongly by up to 0.1 for Tb to Er and 0.2 for Tm.", "The steps are smaller in alloys. The energy above competing phases mostly cancels these steps. A frozen 4f shell overstates the lanthanides' contraction. In our r²SCAN tests against measured cells, insulators' volumes were typically 2% too large with Pr or Nd and 1 to 2% too small with Dy to Tm, against 0.5% too large with Y, La or Lu.", "Our PAW files hold the 4f electrons of Ho in the core, as those of a trivalent ion, so its 4f moments and levels are left out unless a method treats that shell by name."]}, "notes": ["Ho is calculated as trivalent, with its 4f electrons held in the core, so their moment and levels are left out. Its PAW file is pslibrary's, regenerated by Quantum ESPRESSO 7.5's atomic code with an added f projector that was set by agreement with VASP.", "Holding 4f in the core leaves false steps in formation energy. Beyond La's own error against measurement, our sesquioxides in plain r²SCAN are bound too weakly by 0.4 eV for each Pr, 0.25 for Nd and 0.1 for Sm, and too strongly by up to 0.1 for Tb to Er and 0.2 for Tm. Gd's and Lu's, with 4f in the valence, are 0.15 and 0.2 too weak on that scale. The steps are smaller in alloys. The energy above competing phases mostly cancels these steps. A frozen 4f shell overstates the lanthanides' contraction. In our r²SCAN tests against measured cells, insulators' volumes were typically 2% too large with Pr or Nd and 1 to 2% too small with Dy to Tm, against 0.5% too large with Y, La or Lu."], "values": {"volume_Å3_per_atom": 19.13, "density_g_per_cm3": 11.62, "formation_energy_eV_per_atom": -0.957, "band_gap_eV": 0.0, "magnetic_order_without_4f_moments": "none"}, "structure": {"cell": {"a": 3.37}, "sites": [["Ho", "1a", 0, 0, 0], ["Rh", "1b", 0.5, 0.5, 0.5]], "relaxed_in": "r²SCAN+D4", "starting_structure": "a measured one from the Crystallography Open Database", "before_relaxation": {"space_group": "Pm-3m", "cell": {"a": 3.377}, "sites": [["Ho", "1a", 0, 0, 0], ["Rh", "1b", 0.5, 0.5, 0.5]]}}, "measured": ["Measured at an unlisted temperature: a = 3.377 Å (Chamard-Bois et al., Solid State Communications 10, 685, 1972; COD 1523385). The relaxed volume is 0.6% smaller."], "notes_on_the_results": {"notes": ["Relaxed HoRh: space group Pm-3m, 2 atoms in the primitive cell, 19.13 Å³ per atom, 11.62 g/cm³", "Neighbours: Ho has 8 Rh at 2.92 Å and 6 Ho at 3.37 Å. Rh has 8 Ho at 2.92 Å and 6 Rh at 3.37 Å.", "Formation energy: −0.957 eV per atom, from hcp Ho (space group P6_3/mmc, with weak ferromagnetic 5d moments in r²SCAN+D4) and fcc Rh (space group Fm-3m).", "Magnetism: no moments. No lower state came from starting with parallel spins. The first, coarse run had moments, which died in the relaxation. Ho's 4f moment is left out, since its 4f electrons are held in the core.", "Band gap (r²SCAN+D4): none, so it is a metal. The density of states at the Fermi level, averaged over about 0.1 eV, is 0.41 per eV per atom."]}, "run_times": {"this_calculation": ["Our DFT code, r²SCAN+D4 single point, 4 runs (2 atoms): from 2 s (256 k-points, spin-polarised) to 3 s (1,372 k-points, light settings) on 4 vCPUs, summing to 10 s.", "Our DFT code, r²SCAN+D4 relaxation, 3 runs (2 atoms): from 10 s (5,488 k-points, 4 steps) to 43 s (2,916 k-points, spin-polarised, 5 steps) on 4 vCPUs, summing to 76 s.", "Our DFT code, r²SCAN+D4 single point with band energies (2 atoms, 1,024 k-points, bands at 190 k-points): 5 s on 4 vCPUs (Intel Xeon).", "Together these used 6.1 vCPU-minutes."]}}